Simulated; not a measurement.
{"formula": "La4Cu6MnS10", "space_group": "P-1", "property": "magnetic ground state among collinear orders", "method": {"name": "r²SCAN", "program": "dft", "known_error": "On insulators without a U in our tests, it told rightly whether a magnet has a net moment or is an antiferromagnet in 124 of 135, missed measured ordered moments by 0.4 μB on average, and gave an order to 9 of 22 that really have none. Its competing phases and elements may have used one too. Put on one zero, their energies agreed within 0.13 meV per atom in nine of ten, but about one magnetic run in fifty ended in another state."}, "notes": ["The moments are spins alone, and a site's is that within a sphere whose radius is about 0.4 of its atom's shortest bond."], "caution": "Some of these results are doubtful; see the notes after them.", "values": {"magnetic_order": "antiferromagnetic", "kind_of_order_is_decided_in_this_method": true, "net_moment_μB_per_formula_unit": 0.0, "site_moments_μB": {"Mn": [4.34, -4.34]}, "list_of_orders": [{"order": "the ground state's order (spins opposed in all of the Mn–Mn pairs at 6.60 Å, all at 7.30 Å and all at 8.82 Å)", "energy_meV_per_magnetic_atom": -3.3}, {"order": "spins opposed in none of the Mn–Mn pairs at 6.60 Å, all at 7.30 Å and all at 8.82 Å", "energy_meV_per_magnetic_atom": -3.1}, {"order": "spins opposed in all of the Mn–Mn pairs at 6.60 Å, none at 7.30 Å and all at 8.82 Å", "energy_meV_per_magnetic_atom": -2.3}, {"order": "spins opposed in all of the Mn–Mn pairs at 6.60 Å, all at 7.30 Å and none at 8.82 Å", "energy_meV_per_magnetic_atom": -2.3}, {"order": "parallel spins", "energy_meV_per_magnetic_atom": 0}]}, "structure": {"cell": {"a": 6.604, "b": 7.301, "c": 8.822, "alpha": 83.56, "beta": 74.3, "gamma": 89.86}, "sites": [["La", "2i", 0.2234, 0.426, 0.6722], ["La", "2i", 0.4421, 0.0899, 0.2523], ["Cu", "2i", 0.057, 0.8391, 0.5492], ["Cu", "2i", 0.1671, 0.4041, 0.0734], ["Cu", "2i", 0.2764, 0.7039, 0.1543], ["Mn", "1a", 0, 0, 0], ["S", "2i", 0.0293, 0.9142, 0.283], ["S", "2i", 0.1802, 0.4069, 0.3315], ["S", "2i", 0.1804, 0.6924, 0.9187], ["S", "2i", 0.372, 0.2056, 0.9258], ["S", "2i", 0.41, 0.7707, 0.4997]], "relaxed_in": "r²SCAN", "starting_structure": "a measured one from the Crystallography Open Database"}, "ground_state": {"method": "r²SCAN", "program": "dft", "energy_above_hull_meV_per_atom": 6}, "notes_on_the_results": {"notes": ["By their coarse meshes of k-points, the list's energies can be several meV off.", "Spins are opposed in all of the Mn–Mn pairs at 6.60 Å and in all at 7.30 Å. The spins form alternating (111) layers, 4.7 Å apart.", "This is the lowest state found from eight collinear starts. The list's distances and energies, per Mn, are from rougher runs with fewer k-points, on the structure relaxed from parallel spins. With the full k-points, and relaxed only where that promised a gain, this state lies 3.5 meV per Mn below parallel spins. Relaxing this order promised next to no gain, so its structure is the one to which the parallel start relaxed. The list leaves out further states, from −2.2 up.", "Without a U, the gap in r²SCAN of a compound with moments on an open d shell can be several times too narrow."]}}